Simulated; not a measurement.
{"material": "amorphous Fe₇₁P₁₈Mo₆B₅", "nominal_atomic_percent": {"B": 5.0, "Fe": 71.0, "Mo": 6.0, "P": 18.0}, "how_its_cells_were_made": "The learned potential PET-OMat-S 1.0 cooled 4 melts of about 100 atoms (starting temperature 2300 to 2500 K) at 64 to 70 K/ps, with its pressure corrected to DFT's, to 45% of their starting temperature, and then to 300 K in a few ps. VASP, in r²SCAN at one k-point, with collinear spin from a ferromagnetic start, then relaxed each glass's atoms and volume at 0 K. So fast a quench leaves more disorder than a real glass has, and the composition may really crystallise or unmix.", "cell": "Number 3 of 3. One cell's values scatter about the glass's.", "atoms_in_the_cell": {"B": 5, "Fe": 73, "Mo": 6, "P": 19}, "structure": {"method": "A learned potential's quench, relaxed in r²SCAN by VASP.", "cubic_cell_side_angstrom": 10.65, "positions_angstrom": {"B": [[9.19, 3.06, 5.08], [7.45, 8.69, 1.4], [9.75, 9.32, 5.46], [10.2, 2.91, 2.02], [6.03, 1.34, 2.7]], "Fe": [[4.72, 1.85, 4.38], [9.46, 8.98, 3.3], [7.44, 0.85, 8.33], [2.67, 1.16, 10.09], [0.52, 3.47, 4.04], [3.62, 5.48, 1.56], [0.31, 9.62, 7.11], [3.65, 0.48, 5.98], [9.43, 10.44, 9.32], [4.02, 1.14, 2.13], [0.59, 7.88, 4.9], [9.64, 0.99, 1.19], [10.52, 5.25, 1.69], [9.52, 9.02, 0.71], [7.73, 2.86, 6.86], [0.76, 0.96, 8.49], [1.68, 5.05, 0.01], [9.57, 2.49, 8.82], [4.51, 2.73, 9.18], [5.92, 1.82, 0.59], [1.23, 9.06, 9.71], [7.67, 5.51, 9.92], [6.88, 5.64, 3.66], [4.87, 8.76, 10.03], [2.77, 9.81, 0.89], [10.35, 5.03, 9.32], [0.6, 10.55, 4.62], [5.45, 4.54, 0.06], [1.68, 7.4, 0.97], [7.66, 10.62, 2.35], [8.5, 9.34, 7.24], [1.68, 7.72, 7.39], [5.54, 3.53, 2.48], [3.15, 9.57, 8.16], [8.54, 6.85, 2.21], [3.37, 3.12, 0.72], [5.09, 0.45, 8.54], [4.61, 7.59, 3.5], [9.93, 5.85, 4.27], [6.93, 8.28, 3.42], [5.64, 10.32, 4.06], [9.87, 7.96, 8.79], [7.71, 8.09, 9.96], [7.7, 7.03, 7.52], [9.68, 1.45, 3.59], [1.77, 3.21, 8.65], [8.01, 4.96, 5.66], [8.12, 10.24, 4.7], [3.2, 3.46, 3.34], [6.09, 8.96, 7.99], [8.5, 7.49, 5.19], [1.94, 5.8, 3.44], [6.4, 0.36, 6.26], [5.41, 9.61, 1.8], [1.38, 1.56, 6.28], [10.06, 6.45, 6.95], [5.77, 6.66, 5.57], [4.17, 7.31, 7.74], [7.78, 2.39, 1.93], [0.65, 2.71, 0.08], [6.95, 10.22, 10.47], [5.31, 2.36, 6.89], [0.81, 9.59, 2.16], [2.06, 5.4, 7.74], [1.43, 1.44, 2.21], [3.03, 7.01, 5.29], [3.55, 6.74, 10.03], [8.81, 4.06, 3.21], [2.67, 3.55, 5.79], [5.51, 4.06, 5.18], [9.06, 3.77, 0.39], [6.9, 3.1, 9.2], [4.55, 8.93, 5.91]], "Mo": [[10.5, 3.68, 6.72], [3.04, 9.79, 3.58], [7.25, 2.13, 4.48], [9.4, 1.05, 6.37], [6.08, 4.91, 7.73], [6.01, 6.97, 1.11]], "P": [[3.79, 7.92, 1.47], [3.1, 1.52, 7.86], [5.88, 6.81, 9.29], [2.41, 1.5, 4.24], [4.56, 0.22, 0.04], [1.56, 3.86, 1.94], [0.77, 0.26, 0.17], [3.5, 4.61, 9.46], [1.18, 6.81, 9.36], [4.4, 5.39, 3.72], [4.07, 5.23, 6.63], [1.11, 5.56, 5.63], [8.57, 4.69, 7.98], [0.25, 7.34, 2.68], [7.27, 4.82, 1.5], [2.25, 9.24, 5.8], [6.77, 8.77, 5.76], [9.44, 6.61, 0.03], [8.1, 1.59, 10.39]]}}, "density": {"method": "The volume that VASP's r²SCAN gave after the learned potential's quench.", "known_error": "Against 31 measured amorphous metals it was 3% high on average, and its root-mean-square error in a change was 9%.", "g_per_cm3": 7.28}}